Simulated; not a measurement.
{"formula": "ThPu2O6", "space_group": "P-3m1", "property": "magnetic ground state among collinear orders", "method": {"name": "r²SCAN", "program": "dft", "known_error": "On compounds of Ce, Yb and the actinides in our tests, it told rightly whether a magnet has a net moment or is an antiferromagnet in 29 of 41, and gave moments to 30 of 43 that have no magnetic order."}, "notes": ["The moments are spins alone, and a site's is that within a sphere whose radius is about 0.4 of its atom's shortest bond.", "The values with spin–orbit coupling rest on a further run, with no atom moved and the spins started along c. All the others leave it out. A small change in an actinide's spin doesn't show that the coupling matters little.", "A partly filled 5f shell has several states in r²SCAN, and a calculation can end in one that is up to 0.1 eV per atom above the lowest, with another gap and another ranking of the magnetic orders.", "The moments on plutonium are the spins alone, without the orbital moment, which opposes the spin and is usually as large or larger. The real moments on plutonium, and their order, may be quite different, or they may vanish.", "r²SCAN puts the filled 5f levels of plutonium too high and the empty ones too low, so the real gap may be much wider than r²SCAN's, as it was by 1.5 to 2 eV in our tests of three dioxides."], "caution": "Some of these results are doubtful; see the notes after them.", "structure": {"cell": {"a": 3.859, "c": 9.537}, "sites": [["Th", "1a", 0, 0, 0], ["Pu", "2d", "1/3", "2/3", 0.337], ["O", "2c", 0, 0, 0.2585], ["O", "2d", "1/3", "2/3", 0.0878], ["O", "2d", "1/3", "2/3", 0.5851]], "relaxed_in": "r²SCAN", "starting_structure": "a guess, made by putting other elements into another crystal's structure, and relaxing or resizing it with learned potentials"}, "values": {"magnetic_order": "ferromagnetic", "kind_of_order_is_decided_in_this_method": false, "net_moment_μB_per_formula_unit": 8.0, "magnetisation_T": 0.76, "site_moments_μB": {"Pu": 3.67}, "with_spin_orbit": {"sizes_of_spin_moments_μB": {"Pu": 3.51}, "net_spin_moment_μB_per_formula_unit": 7.71}, "without_it_on_the_same_k_points": {"sizes_of_spin_moments_μB": {"Pu": 3.67}, "net_spin_moment_μB_per_formula_unit": 8.0}, "list_of_orders": null}, "ground_state": {"method": "r²SCAN", "program": "dft", "energy_above_hull_meV_per_atom": 14}, "notes_on_the_results": {"notes": ["A run with spin–orbit coupling can settle in several states, so it was started both afresh and from the saved density of a run without the coupling. The start from the density gives the values with the coupling, since it ended 151 meV per Pu atom below the fresh start, which had no gap, or one under 0.05 eV. These starts can't rule out a still lower state. Each run that read the density was on the DFT code, and its time includes a repeat of the run that saved it.", "The magnetic order is undecided, since the lowest states are too close to rank with confidence. One of them has opposed spins and no net moment, and the values are for another.", "No state is clearly lower than this one, of those found from ten collinear starts. With the full k-points, and relaxed only where that promised a gain, the best other state lies 0.1 meV per Pu lower. That is so slight that parallel spins are shown by convention.", "The runs that ranked the magnetic orders may have filled the f orbitals differently, so the energies of the first, rougher runs aren't listed."]}}